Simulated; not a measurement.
{"material": "amorphous Zn₀.₆Ta₀.₄O₁.₆ on GaN", "family": "amorphous insulators on GaN and silicon carbide", "design": {"channel": "GaN", "host": "Zn", "guest": "Ta", "share": 0.4, "nitrogen": 0}, "what": "one cell of amorphous Zn₀.₆Ta₀.₄O₁.₆", "formula": "Ta18Zn27O72", "method": "Quenched from the melt with the learned potential PET-MAD, which also gave the vibrations, and relaxed with its cell in r²SCAN (our DFT code). The gap with vibrations is from one snapshot, so its difference from the gap at rest is noisy. A gap is at Γ. It passes over one filled level for every 20 anions, and up to as many empty ones that are spread over fewer than ten atoms. The optical permittivity is from r²SCAN in VASP.", "check_against_measurements": {"summary": "Barriers for holes were compared with 18 photoemission values from three groups, mostly of simple oxides on GaN. A change of insulator within one group's values was 0.63 eV off, against 1.03 eV for predicting no change, but among the metal oxides alone it was hardly better than predicting no change. Barriers for electrons failed the same check (1.6 eV off, no better than no change), and oxynitrides, the interface's own dipole and the other properties are unchecked.", "properties": {"barrier for holes": {"bar": "missed, with an error in a change of 0.63 eV, where 0.5 was allowed and predicting no change gives 1.03", "least_change_taken_as_resolved": "0.65 eV"}}, "failed": {"barrier for electrons": "an error in a change of 1.63 eV, against a bar of 0.50 and 1.60 for predicting no change"}}, "known_limit": "Against 12 measured cases on GaN and SiC, ten of this method's conduction edges were within about 0.8 eV, as often high as low. MgO's was about 3 eV too low, and that of an oxide of Al and Ti 1.5 eV too high. So a change in the barrier for electrons between insulators was no better than predicting none.", "caveats": ["By our own rule, a cell is partly crystallised if its cations' strongest Bragg peak is over half a perfect crystal's. Glassy ones have 0.15 to 0.4 of it, and some lie between.", "The hybrid's gaps of these glasses can miss those of real films by about 2 eV either way. Silica's is 9.9 eV against a measured 8.9 (Afanas'ev and Stesmans, 2000), and MgO's barriers on GaN are 2.3 eV for holes and 0.1 for electrons, against a measured 1.2 and 2.8 (Supardan and colleagues, 2019)."], "quench_ps": 14.7, "partly_crystallised": false, "density_g_cm3": 6.771, "optical_permittivity_zz": 4.102, "gap_ev": {"r2scan": 3.365, "hse06": 4.567, "dielectric_dependent_pbe0": 5.255, "dielectric_dependent_pbe0_with_vibrations": 5.126}, "cations": {"Ta": {"anions_around": 5.722, "median_bond_angstrom": 1.984}, "Zn": {"anions_around": 4.074, "median_bond_angstrom": 1.977}}, "largest_force_left_ev_angstrom": 0.052, "structure_from_learned_potential": {"lattice_angstrom": [[11.48, 0.0, 0.0], [0.0, 11.48, 0.0], [0.0, 0.0, 11.48]], "sites_fractional": [["O", 0.1476, 0.3941, 0.3839], ["Ta", 0.2129, 0.7903, 0.2455], ["O", 0.8694, 0.1228, 0.8815], ["O", 0.7391, 0.1133, 0.3706], ["Zn", 0.2248, 0.4063, 0.8305], ["O", 0.4318, 0.0833, 0.9002], ["Zn", 0.1437, 0.1353, 0.9201], ["Zn", 0.5638, 0.6489, 0.9687], ["Zn", 0.7104, 0.1879, 0.8405], ["O", 0.468, 0.2035, 0.7124], ["O", 0.0623, 0.2619, 0.6507], ["Ta", 0.0138, 0.3264, 0.2884], ["O", 0.445, 0.8802, 0.6938], ["Zn", 0.6326, 0.6405, 0.6957], ["O", 0.7349, 0.349, 0.4319], ["O", 0.036, 0.2214, 0.018], ["Ta", 0.2942, 0.5937, 0.0363], ["Zn", 0.7375, 0.2636, 0.2765], ["O", 0.0177, 0.4433, 0.1646], ["Zn", 0.575, 0.8323, 0.5749], ["O", 0.307, 0.8631, 0.8808], ["O", 0.5094, 0.4409, 0.5498], ["O", 0.9745, 0.4243, 0.8598], ["O", 0.3379, 0.8915, 0.1444], ["O", 0.998, 0.0186, 0.4155], ["Zn", 0.2296, 0.6768, 0.5058], ["O", 0.1954, 0.4703, 0.9834], ["O", 0.9259, 0.6361, 0.7585], ["Zn", 0.043, 0.394, 0.007], ["O", 0.3152, 0.6355, 0.883], ["O", 0.7641, 0.511, 0.1265], ["Zn", 0.401, 0.3544, 0.6433], ["O", 0.2032, 0.7106, 0.0926], ["O", 0.253, 0.2346, 0.8322], ["O", 0.205, 0.0337, 0.572], ["O", 0.5186, 0.9608, 0.2898], ["O", 0.6175, 0.3102, 0.1663], ["Ta", 0.849, 0.4525, 0.7645], ["Zn", 0.0411, 0.0558, 0.2527], ["O", 0.3347, 0.5728, 0.4286], ["O", 0.2471, 0.7121, 0.6695], ["Zn", 0.0844, 0.6163, 0.696], ["Zn", 0.9512, 0.8409, 0.1316], ["Zn", 0.5728, 0.321, 0.4517], ["O", 0.6884, 0.8608, 0.4225], ["Ta", 0.6001, 0.0389, 0.4074], ["Ta", 0.6905, 0.9235, 0.9473], ["Zn", 0.9401, 0.1857, 0.7341], ["O", 0.7976, 0.2902, 0.0209], ["O", 0.5266, 0.9086, 0.0272], ["O", 0.9198, 0.4778, 0.3599], ["O", 0.9462, 0.0106, 0.118], ["Ta", 0.7215, 0.7308, 0.3315], ["O", 0.3341, 0.4943, 0.1736], ["O", 0.7373, 0.0375, 0.0495], ["Zn", 0.8814, 0.1358, 0.4789], ["Ta", 0.4967, 0.5693, 0.439], ["O", 0.855, 0.6682, 0.4779], ["O", 0.7368, 0.5263, 0.6405], ["O", 0.1001, 0.9002, 0.2236], ["O", 0.9529, 0.7064, 0.0386], ["Ta", 0.8876, 0.1479, 0.0431], ["Ta", 0.3657, 0.9641, 0.9919], ["O", 0.1224, 0.2046, 0.2443], ["Ta", 0.37, 0.753, 0.7688], ["Zn", 0.2323, 0.512, 0.306], ["O", 0.3604, 0.7817, 0.3173], ["O", 0.5298, 0.4797, 0.044], ["O", 0.4, 0.4074, 0.8056], ["O", 0.5432, 0.6861, 0.312], ["Zn", 0.87, 0.7392, 0.6299], ["O", 0.9752, 0.2731, 0.4424], ["Zn", 0.8606, 0.7142, 0.9024], ["O", 0.1351, 0.6498, 0.2916], ["Zn", 0.1976, 0.1598, 0.6837], ["Ta", 0.0982, 0.3906, 0.5548], ["O", 0.6474, 0.0179, 0.8138], ["O", 0.5041, 0.1726, 0.4271], ["O", 0.168, 0.4658, 0.6887], ["O", 0.8908, 0.231, 0.2166], ["O", 0.4428, 0.6913, 0.0838], ["Zn", 0.7453, 0.9646, 0.6733], ["O", 0.5023, 0.4333, 0.3232], ["Ta", 0.4342, 0.2601, 0.8726], ["Ta", 0.4603, 0.3733, 0.1713], ["O", 0.8641, 0.068, 0.6312], ["Ta", 0.809, 0.4899, 0.4837], ["O", 0.6927, 0.7535, 0.9544], ["Ta", 0.6896, 0.4135, 0.026], ["O", 0.3638, 0.2594, 0.2564], ["O", 0.735, 0.4967, 0.8838], ["O", 0.5124, 0.6788, 0.5618], ["O", 0.1669, 0.8222, 0.4333], ["Zn", 0.2581, 0.1964, 0.1416], ["O", 0.5133, 0.6724, 0.804], ["O", 0.0815, 0.0652, 0.7858], ["Zn", 0.9974, 0.639, 0.3874], ["O", 0.9315, 0.4424, 0.602], ["O", 0.2664, 0.2973, 0.5539], ["O", 0.8434, 0.8886, 0.8736], ["O", 0.384, 0.2849, 0.0389], ["Zn", 0.3302, 0.2485, 0.414], ["O", 0.6795, 0.5748, 0.4084], ["O", 0.7164, 0.7974, 0.6704], ["Ta", 0.4895, 0.8109, 0.2011], ["O", 0.2427, 0.0659, 0.0401], ["O", 0.594, 0.2852, 0.913], ["Ta", 0.0906, 0.9361, 0.5212], ["O", 0.7976, 0.2992, 0.7424], ["O", 0.5961, 0.004, 0.5695], ["O", 0.0908, 0.5773, 0.5229], ["Zn", 0.9149, 0.5851, 0.1456], ["O", 0.6623, 0.805, 0.1925], ["Zn", 0.492, 0.04, 0.7163], ["Zn", 0.9641, 0.955, 0.7847], ["O", 0.0033, 0.8559, 0.6373], ["O", 0.8737, 0.7261, 0.2617]]}, "structure_after_r2scan": {"lattice_angstrom": [[11.618, -0.179, 0.16], [-0.179, 11.335, -0.028], [0.16, -0.028, 11.504]], "sites_fractional": [["O", 0.1381, 0.3942, 0.3922], ["Ta", 0.2118, 0.7911, 0.2465], ["O", 0.8757, 0.1232, 0.8794], ["O", 0.7322, 0.1149, 0.3665], ["Zn", 0.2338, 0.4121, 0.8325], ["O", 0.4311, 0.0833, 0.8972], ["Zn", 0.1481, 0.1321, 0.9167], ["Zn", 0.5601, 0.6399, 0.9668], ["Zn", 0.7178, 0.1901, 0.8505], ["O", 0.4712, 0.2075, 0.7117], ["O", 0.059, 0.2657, 0.6415], ["Ta", 0.0071, 0.327, 0.2916], ["O", 0.4499, 0.8814, 0.7004], ["Zn", 0.629, 0.6344, 0.6935], ["O", 0.729, 0.3566, 0.4247], ["O", 0.0395, 0.2184, 0.0141], ["Ta", 0.2921, 0.5913, 0.0396], ["Zn", 0.7378, 0.2699, 0.2727], ["O", 0.015, 0.4444, 0.1639], ["Zn", 0.5799, 0.8327, 0.5757], ["O", 0.3102, 0.8582, 0.8861], ["O", 0.5149, 0.4441, 0.5505], ["O", 0.972, 0.4249, 0.8613], ["O", 0.3377, 0.8927, 0.1493], ["O", 0.9921, 0.006, 0.4132], ["Zn", 0.2404, 0.6877, 0.503], ["O", 0.1977, 0.4608, 0.9897], ["O", 0.9275, 0.6376, 0.7579], ["Zn", 0.0403, 0.3935, 0.0062], ["O", 0.3094, 0.6313, 0.8834], ["O", 0.767, 0.5053, 0.1288], ["Zn", 0.4055, 0.3566, 0.6459], ["O", 0.2007, 0.7072, 0.0953], ["O", 0.2567, 0.2373, 0.8275], ["O", 0.2016, 0.0534, 0.5515], ["O", 0.5159, 0.9565, 0.2931], ["O", 0.6129, 0.306, 0.166], ["Ta", 0.8549, 0.4546, 0.7636], ["Zn", 0.0412, 0.0534, 0.2523], ["O", 0.3354, 0.5677, 0.4342], ["O", 0.2507, 0.7182, 0.6693], ["Zn", 0.0892, 0.6361, 0.6995], ["Zn", 0.9533, 0.8397, 0.1293], ["Zn", 0.5712, 0.3201, 0.4518], ["O", 0.6875, 0.8637, 0.4169], ["Ta", 0.5955, 0.0386, 0.4094], ["Ta", 0.6885, 0.9191, 0.9503], ["Zn", 0.9374, 0.1885, 0.7294], ["O", 0.7911, 0.2827, 0.0125], ["O", 0.5244, 0.9118, 0.029], ["O", 0.9222, 0.4777, 0.3621], ["O", 0.948, 0.0095, 0.1177], ["Ta", 0.7174, 0.7353, 0.3212], ["O", 0.3351, 0.4916, 0.1746], ["O", 0.7426, 0.032, 0.0511], ["Zn", 0.8692, 0.1174, 0.4754], ["Ta", 0.4963, 0.57, 0.4388], ["O", 0.8642, 0.6679, 0.4808], ["O", 0.7389, 0.5245, 0.6428], ["O", 0.0999, 0.8978, 0.222], ["O", 0.9524, 0.7047, 0.0342], ["Ta", 0.8902, 0.1465, 0.044], ["Ta", 0.365, 0.9648, 0.9941], ["O", 0.1164, 0.2077, 0.2433], ["Ta", 0.373, 0.7495, 0.7701], ["Zn", 0.2355, 0.5076, 0.3107], ["O", 0.3579, 0.7733, 0.3157], ["O", 0.5349, 0.4775, 0.0469], ["O", 0.4073, 0.413, 0.8086], ["O", 0.5413, 0.6828, 0.3075], ["Zn", 0.8709, 0.7412, 0.6323], ["O", 0.9467, 0.2571, 0.4251], ["Zn", 0.8565, 0.7112, 0.9046], ["O", 0.1385, 0.6456, 0.2963], ["Zn", 0.1964, 0.168, 0.6786], ["Ta", 0.1064, 0.4053, 0.5649], ["O", 0.6495, 0.0173, 0.8203], ["O", 0.4975, 0.1692, 0.4314], ["O", 0.1697, 0.4767, 0.6989], ["O", 0.8858, 0.2348, 0.2029], ["O", 0.4388, 0.6902, 0.0804], ["Zn", 0.7453, 0.9622, 0.6819], ["O", 0.4997, 0.4312, 0.325], ["Ta", 0.4362, 0.2631, 0.8724], ["Ta", 0.4593, 0.3698, 0.1741], ["O", 0.8692, 0.0598, 0.6311], ["Ta", 0.8077, 0.4958, 0.485], ["O", 0.689, 0.7479, 0.9557], ["Ta", 0.6917, 0.411, 0.0258], ["O", 0.3585, 0.2548, 0.2593], ["O", 0.7393, 0.4976, 0.8843], ["O", 0.5067, 0.6809, 0.5635], ["O", 0.1715, 0.8299, 0.4314], ["Zn", 0.2513, 0.2007, 0.1395], ["O", 0.5118, 0.6687, 0.8042], ["O", 0.0882, 0.0637, 0.7801], ["Zn", 0.0048, 0.6361, 0.3956], ["O", 0.9335, 0.4447, 0.5981], ["O", 0.2703, 0.3104, 0.5564], ["O", 0.8392, 0.8853, 0.8682], ["O", 0.3834, 0.2822, 0.0397], ["Zn", 0.3282, 0.2393, 0.4198], ["O", 0.6806, 0.5835, 0.4106], ["O", 0.7158, 0.7932, 0.6668], ["Ta", 0.486, 0.8099, 0.2003], ["O", 0.2411, 0.0633, 0.039], ["O", 0.5931, 0.2852, 0.9114], ["Ta", 0.09, 0.9413, 0.5192], ["O", 0.7997, 0.2987, 0.7408], ["O", 0.6012, 0.0063, 0.5716], ["O", 0.0986, 0.5863, 0.5298], ["Zn", 0.9178, 0.5831, 0.1462], ["O", 0.6573, 0.8064, 0.1854], ["Zn", 0.4983, 0.0434, 0.7219], ["Zn", 0.9639, 0.9586, 0.7865], ["O", 0.0114, 0.8531, 0.6388], ["O", 0.8684, 0.7287, 0.2566]]}, "run_times": ["r²SCAN and HSE06 on the channel's crystal in our DFT code (4 atoms): 11 s on 16 vCPUs (Intel Xeon).", "melt, quench and vibrations of the glass with PET-MAD, 6 runs (117 atoms): 2,397 to 2,559 s each on 4 vCPUs (AMD EPYC).", "r²SCAN relaxation of the glass in our DFT code, 6 runs (117 atoms): 251 to 1,018 s each on 16 vCPUs (AMD EPYC, Intel Xeon).", "levels of the glass in our DFT code, once with HSE06 and twice with dielectric-dependent PBE0, 6 runs (117 atoms): 317 to 947 s each on 16 vCPUs (AMD EPYC, Intel Xeon).", "melt and quench of the insulator on the channel with PET-MAD, 10 runs (294 atoms): 1,583 to 2,956 s each on 16 vCPUs (AMD EPYC).", "r²SCAN relaxation of the stack in our DFT code, 10 runs (384 atoms): 412 to 1,268 s each on 16 vCPUs (AMD EPYC, Intel Xeon)."]}